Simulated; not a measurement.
{"formula": "PbCdF4", "space_group": "P4/mmm", "property": "band gap", "method": {"name": "HSE06, without phonons or spin–orbit coupling, but for the values that name the coupling", "program": "dft"}, "notes": ["The change that spin–orbit coupling makes to the gap is from HSE06 made self-consistent with it.", "In our tests on five halides of Tl or Pb, HSE06's gap with the coupling was 0.4 to 1.0 eV narrower than the measured one."], "structure": {"cell": {"a": 3.954, "c": 5.757}, "sites": [["Pb", "1a", 0, 0, 0], ["Cd", "1d", 0.5, 0.5, 0.5], ["F", "4i", 0, 0.5, 0.2712]], "relaxed_in": "r²SCAN", "starting_structure": "a calculated one, made by putting other elements into a structure from the Materials Project or the Crystallography Open Database and relaxing it with the learned potential PET-OMat"}, "values": {"band_gap_eV": 4.57, "gap_type": "indirect", "valence_top_at": "R", "conduction_bottom_at": "Z", "least_direct_gap_eV": 5.25, "least_direct_gap_at": "Z", "band_gap_with_spin_orbit_eV": 4.43, "least_direct_gap_with_spin_orbit_eV": 5.11}, "ground_state": {"method": "r²SCAN", "program": "dft", "energy_above_hull_meV_per_atom": 21, "band_gap_eV": 3.6, "band_gap_with_spin_orbit_eV": 3.48, "magnetic_order": "none"}, "notes_on_the_results": {"notes": ["The remaining notes are on the crystal's structure and ground state.", "The crystal's relaxation began in space group I4/mcm with 12 atoms in the primitive cell, and ended within 0.03 Å of the higher symmetry of space group P4/mmm."], "on_the_method": {"known_error": "In our tests on ten ionic halides to which it gave 4 to 6 eV, HSE06 was 1.1 to 2.6 eV narrower than the measured band gap."}}, "run_times": {"this_property": ["HSE06 single point (6 atoms, 64 k-points): 8 s on 16 vCPUs (Intel Xeon).", "HSE06 single point with band energies (6 atoms, 75 k-points, bands at 2 k-points): 8 s on 16 vCPUs (Intel Xeon).", "HSE06+SOC single point with band energies (6 atoms, 75 k-points, bands at 2 k-points): 17 s on 16 vCPUs (AMD EPYC).", "Together these used 8.8 vCPU-minutes."]}}